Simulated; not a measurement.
{"formula": "Hf3SiO8", "space_group": "I-42m", "property": "electric field gradients and quadrupole couplings", "method": {"name": "r²SCAN", "program": "dft", "known_error": "In our tests on 74 crystals, 83 quadrupole couplings of various elements lay typically 10% from the measured ones, and within 25% four times in five, though small ones can be far off."}, "notes": ["The gradients are for atoms at rest. Vzz is the tensor's principal value of largest size. A coupling is the size of eQVzz/h, for the isotope's tabulated quadrupole moment Q (Stone, IAEA, INDC(NDS)-0833, 2021). A site's number counts its element's sites in the structure's order.", "Spin–orbit coupling is left out, which can move the gradients at and beside Hf. In our tests it moved some heavy elements' by next to nothing, and Bi's in Bi₂Se₃ by over half.", "The remaining notes are on the crystal's structure and ground state.", "The gap in r²SCAN is typically 20 to 30% too narrow, by our tests."], "structure": {"cell": {"a": 4.934, "c": 10.405}, "sites": [["Hf", "2a", 0, 0, 0], ["Hf", "4d", 0, 0.5, 0.25], ["Si", "2b", 0, 0, 0.5], ["O", "8i", 0.19, 0.19, 0.1614], ["O", "8i", 0.2026, 0.2026, 0.4162]], "relaxed_in": "r²SCAN", "starting_structure": "an ordered model of a disordered alloy, made by putting other elements into a structure from the Materials Project or the Crystallography Open Database and relaxing it with the learned potential PET-OMat"}, "values": {"sites": {"Hf1": {"Vzz_1e21_V_per_m2": -26.4, "asymmetry": 0.0, "isotope": "177Hf", "quadrupole_coupling_size_MHz": 2155, "highest_NQR_line_MHz": 462}, "Hf2": {"Vzz_1e21_V_per_m2": 28.0, "asymmetry": 0.0, "isotope": "177Hf", "quadrupole_coupling_size_MHz": 2281, "highest_NQR_line_MHz": 489}, "Si": {"Vzz_1e21_V_per_m2": 2.14, "asymmetry": 0.0}, "O1": {"Vzz_1e21_V_per_m2": -3.18, "asymmetry": 0.39, "Vzz_axis": "at 82° to its shortest bond (to Hf)", "isotope": "17O", "quadrupole_coupling_size_MHz": 1.97, "highest_NQR_line_MHz": 0.574}, "O2": {"Vzz_1e21_V_per_m2": 5.11, "asymmetry": 0.01, "Vzz_axis": "towards a neighbouring Si", "isotope": "17O", "quadrupole_coupling_size_MHz": 3.17, "highest_NQR_line_MHz": 0.95}}}, "ground_state": {"method": "r²SCAN", "program": "dft", "energy_above_hull_meV_per_atom": 58, "magnetic_order": "none"}, "notes_on_the_results": {"notes": ["By Löwdin's projections, O1's p orbital along the axis of Vzz holds 1.72 electrons, and the two across it 1.63 each on average; O2's p orbital along the axis of Vzz holds 1.62 electrons, and the two across it 1.75 each on average. These counts move charge from anions to cations, so they compare only between sites with like neighbours, and to about 0.03 electron. In our tests an imbalance of under 0.2 electron followed the gradient poorly."]}, "run_times": {"this_property": ["r²SCAN single point with electric field gradients (12 atoms, 288 k-points): 16 s on 4 vCPUs (AMD EPYC).", "r²SCAN single point (12 atoms, 288 k-points): 16 s on 4 vCPUs (AMD EPYC).", "Together these used 2.1 vCPU-minutes."]}}